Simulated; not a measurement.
{"formula": "Ga2SeS2", "space_group": "I4_1md", "property": "surface energy and band edges", "of": {"face": "(3 1 0)", "terminations": ["Ga, with S (out of GaS2) at 0.15 Å, GaS (out of GaS2) at 1.24 Å and Se at 1.76 Å beneath it as cut", "Ga, with S (out of GaS2) at 0.15 Å, Se at 0.68 Å, GaS (out of GaS2) at 1.24 Å and Se at 1.76 Å beneath it as cut"]}, "method": {"name": "r²SCAN+rVV10 on a slab", "program": "dft"}, "notes": ["The cut isn't flat, but goes round some atoms.", "The cut breaks 5.3 Ga–S (2.34 Å) and 0.9 Ga–Se (2.35 Å) bonds per nm², for the two new faces together.", "The slab's two sides differ, so its energy and stress are their means, and any pair of numbers is in the order of the terminations.", "The slab is bare and stoichiometric. A learned potential (PET-OMat) chose its cut.", "The remaining notes are on the crystal's structure and ground state.", "The gap in r²SCAN+rVV10 is typically 20 to 30% too narrow, by our tests."], "caution": "Some of these results are doubtful; see the notes after them.", "values": {"mean_surface_energy_J_per_m2": null, "ionisation_energy_eV": null, "electron_affinity_eV": null}, "structure": {"cell": {"a": 6.854, "c": 10.354}, "sites": [["Ga", "8b", 0, 0.2292, 0], ["Se", "4a", 0, 0, 0.6108], ["S", "8b", 0, 0.252, 0.2198]], "relaxed_in": "r²SCAN+rVV10", "starting_structure": "a calculated one from the Open Quantum Materials Database", "slab": {"atoms": 80, "thickness_A": 17.3, "surface_cell": {"a": 10.35, "b": 12.01, "gamma": 115.5}}}, "ground_state": {"method": "r²SCAN+rVV10", "program": "dft", "energy_above_hull_meV_per_atom": 9, "magnetic_order": "none"}, "notes_on_the_results": {"notes": ["As cut, the slab has an electric field inside, from a polar cut or from charge that passes between its sides, and it wasn't relaxed. Another termination of this face needn't have one. Such a field tilts a slab's levels, and makes its energy depend on its thickness. So its figures are unreliable, and none is given as a value."], "on_the_method": {"known_error": "None applies, since it gives no value."}}, "run_times": {"this_property": ["The learned potential PET-OMat, first guess at the structure, which DFT may not use (10 atoms): 8 s on 4 vCPUs (AMD EPYC).", "The learned potential PET-OMat, screening and relaxations of candidate slabs, 5 runs (at most 128 atoms): from 1.7 min (1 face) to 6.3 min (12 faces) on 16 vCPUs, summing to 15 min.", "r²SCAN+rVV10 relaxation in a fixed cell, 2 runs (9 k-points, cell with vacuum): 28 s (30 atoms, 6 steps) and 55 s (50 atoms, 7 steps) on 16 vCPUs (AMD EPYC).", "r²SCAN+rVV10 single point, 23 runs: from 13 s (20 atoms, 36 k-points) to 11 min (120 atoms, 20 k-points, cell with vacuum) on 16 vCPUs, summing to 55 min.", "r²SCAN+rVV10 single point, 7 runs: from 12 s (10 atoms, 48 k-points) to 85 s (30 atoms, 4 k-points, cell with vacuum) on 4 vCPUs, summing to 4.0 min.", "r²SCAN+rVV10 single point with band energies (50 atoms, 9 k-points, bands at 20 k-points, cell with vacuum): 81 s on 16 vCPUs (Intel Xeon).", "r²SCAN+rVV10 single point with band energies, 2 runs (10 atoms, bands at 1 k-point): 19 s (3×3×3 k-mesh) and 24 s (75 k-points) on 4 vCPUs (Intel Xeon).", "HSE06 single point with band energies (10 atoms, 75 k-points, bands at 1 k-point): 20 s on 16 vCPUs (AMD EPYC).", "HSE06 single point (30 atoms, 4 k-points, cell with vacuum): 28 s on 16 vCPUs (AMD EPYC).", "Together these used 20 vCPU-hours.", "These runs were for 8 cuts of its faces together."]}}